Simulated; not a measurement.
{"material": "amorphous SiO₂/largely crystalline HfO₂ with an oxide layer of 50% Dy and 50% V", "family": "dipole layers between amorphous silica and largely crystalline hafnia", "design": {"dopant": "Dy", "codopant": "V", "share": 50}, "added_cations_1e14_per_cm2": {"Dy": 3.63, "V": 3.63}, "method": "Learned potentials made this structure. NEP89 quenched the two films, and PET-MAD relaxed them, and then, with every mass set to 25 u, melted the middle of the stack at 5000 K, held it at 3200 K for 4.5 ps, cooled it to 1400 K in 9 ps and then to 100 K, and relaxed it. r²SCAN in our DFT code at 500 eV (PAW, Γ point, dipole correction) then relaxed it for up to 12 steps, towards 0.12 eV/Å. Atoms tagged 0 stayed where the potentials put them, and those tagged 2 moved as one body. The undoped stacks' and crystalline oxides' values were calculated beforehand in our DFT code, with the same PAW files. A threshold shift is the vacuum step of a blank, which is the same stack with a layer of HfO₂, less this stack's. The learned potential is poor for open 4f shells, so it melted Y in place of Dy, and only the DFT relaxation tells the two apart. There Dy is trivalent, with its 4f electrons held in the core, so their levels are left out of the gap.", "check_against_measurements": "This method missed its check: for six elements, differences between mean shifts were 0.32 V off, where 0.25 was allowed and predicting no change gives 0.44. That supports a large change's direction, and not its size. The other quantities are unchecked. Measured with Dy alone, in other stacks: about −0.25 V from a 1 nm cap, of which an unknown share reached the interface (Van Elshocht et al., Journal of Vacuum Science and Technology B 27, 209, 2009). No measured shift was compared for V.", "limits": "There is no silicon channel, gate metal or fixed charge, and the layer was put at the interface by hand. The potentials have no explicit long-range electrostatics. PET-MAD's energies favour large dipoles more than r²SCAN's do, so it probably exaggerates differences between layers. The slab's free faces can set its gap. The melt's height is fixed by an assumed volume for each oxide, which the added thickness mostly repeats.", "note": "This is one small glass. Its step scatters from glass to glass by 0.6 to 1.2 V, depending on the layer, so only the mean of many is a prediction. A state's shares are as our DFT code divides it among the atoms, and another division would give other shares.", "caution": "Some of these results are doubtful; see the notes after them.", "zero_of_the_shifts": "The blank only adds HfO₂ to HfO₂, which should shift nothing, yet its vacuum step lies 0.26 ± 0.05 V from that of the stack with no layer, for an unknown cause. So the zero of these shifts is unsure by about that much, and those from the blank were mostly more negative than the measured ones.", "threshold_shift_of_all_cells_V": {"mean": -0.297, "standard_error": 0.083, "cells": 126, "mean_from_the_stack_with_no_layer": -0.037}, "r2SCAN": {"vacuum_step_hafnia_less_silica_eV": -1.588, "slab_gap_eV": 2.528, "highest_filled_state_shares": {"O": 0.95, "Si": 0.0, "Hf": 0.05, "V": 0.0, "Dy": 0.0}, "lowest_empty_state_shares": {"O": 0.28, "Si": 0.0, "Hf": 0.01, "V": 0.69, "Dy": 0.01}, "threshold_shift_V": -0.308, "largest_force_left_eV_per_angstrom": 0.061, "dopants": {"Dy": {"effective_coordination_number": 6.02, "oxygen_bond_angstrom": 2.298, "share_of_its_oxygens_on_Si": 0.26, "share_of_its_oxygens_on_Hf": 0.57}, "V": {"effective_coordination_number": 4.05, "oxygen_bond_angstrom": 1.719, "share_of_its_oxygens_on_Si": 0.12, "share_of_its_oxygens_on_Hf": 0.5}}, "Si_O_Si_bridges": 44, "oxygens_on_one_Si": 8, "O_O_bonds": 0}, "structure_from_the_learned_potentials": {"cell_angstrom": [10.5, 10.5, 30.0], "elements": "O O O O Si Si O Si Si Si Si O O Si O O O O Si O O O Si O O O Si Si O Si Si Si Si O O O O Si O O O Si O Si O O O O Si O O O O O O Si Si O Si O O O O O Si O O O O Si O O Hf O O O O O O O O O O O O O O Hf O Hf O Hf O O Hf O O O O O Hf Hf O Hf O O O O O Hf O Hf Hf Hf O Hf O Hf O Hf O O O O O O Hf Hf Hf O Hf O O O Hf Hf Hf O O O O Hf Hf O O O O O V V O Dy O O O Dy V O O O O Dy O Dy O O O V", "tags": "111001101011111101001001001001000101011101111011100000110100111010100101112111121122211222112212121121212222222112221212121211122212112121121112111111111111111111111111", "positions_angstrom": [[1.622, 3.009, 10.377], [7.378, 0.398, 16.691], [1.638, 7.023, 13.685], [1.158, 9.436, 7.5], [10.282, 9.322, 8.306], [8.38, 2.892, 12.054], [3.717, 9.659, 12.815], [3.871, 9.848, 6.814], [6.642, 5.187, 12.582], [7.702, 5.45, 6.766], [3.849, 0.213, 9.655], [4.291, 7.489, 11.132], [1.234, 5.298, 11.591], [7.668, 9.175, 12.975], [6.259, 8.621, 12.373], [2.108, 1.627, 12.571], [6.388, 6.367, 6.567], [8.017, 4.393, 12.492], [8.786, 3.986, 9.159], [4.925, 8.612, 6.644], [10.22, 4.675, 9.504], [4.45, 1.598, 9.136], [5.206, 7.167, 7.327], [10.488, 1.035, 10.936], [5.641, 7.363, 8.892], [8.546, 9.056, 5.726], [8.575, 6.529, 14.229], [4.771, 2.083, 7.623], [7.656, 3.997, 6.031], [1.213, 4.56, 10.12], [1.164, 9.407, 5.888], [3.706, 4.853, 8.223], [9.131, 0.048, 6.129], [4.666, 5.085, 9.544], [3.899, 6.18, 7.287], [8.354, 3.102, 10.438], [9.299, 10.493, 7.759], [1.493, 1.574, 11.038], [7.113, 10.115, 14.178], [7.019, 6.14, 13.846], [9.624, 7.906, 7.846], [10.115, 9.989, 11.351], [2.853, 6.713, 16.323], [5.865, 2.566, 13.344], [4.94, 10.01, 10.595], [0.422, 7.996, 5.48], [2.463, 0.466, 10.404], [5.459, 4.089, 12.864], [5.225, 6.478, 10.198], [3.931, 3.467, 7.391], [6.352, 2.299, 7.49], [4.395, 0.877, 6.579], [0.125, 0.099, 5.423], [2.744, 9.601, 5.63], [6.504, 2.724, 14.849], [3.253, 0.654, 13.339], [9.46, 7.758, 6.21], [8.538, 9.877, 11.808], [7.792, 2.586, 6.837], [8.871, 6.288, 5.99], [9.657, 2.482, 12.934], [7.04, 1.985, 12.4], [8.71, 6.341, 15.82], [8.246, 1.367, 5.847], [4.786, 8.916, 11.772], [8.867, 2.793, 8.048], [0.526, 9.584, 12.599], [2.251, 5.004, 8.921], [7.91, 5.144, 8.371], [0.96, 5.667, 13.196], [3.472, 9.816, 8.402], [10.363, 9.233, 9.92], [9.462, 6.156, 17.613], [2.184, 9.296, 16.695], [1.435, 9.515, 24.574], [2.965, 9.593, 20.989], [3.889, 7.741, 18.294], [3.514, 4.68, 17.995], [3.084, 6.035, 20.925], [6.678, 6.016, 24.577], [1.489, 1.188, 18.268], [6.674, 4.057, 17.55], [1.75, 7.764, 22.758], [9.493, 9.52, 24.525], [9.489, 6.024, 24.532], [9.85, 5.808, 13.522], [0.121, 2.123, 20.179], [5.53, 0.767, 24.146], [4.28, 4.274, 22.564], [8.122, 6.02, 23.055], [1.958, 2.754, 16.354], [0.056, 8.027, 20.578], [4.28, 0.767, 22.56], [7.005, 4.269, 22.762], [2.473, 4.756, 16.176], [7.004, 0.768, 22.761], [0.25, 6.062, 20.854], [4.236, 6.027, 24.523], [8.4, 9.253, 20.929], [9.262, 4.344, 18.829], [5.534, 4.268, 24.149], [1.901, 0.787, 20.166], [7.004, 7.768, 22.764], [3.607, 4.321, 19.964], [1.753, 0.767, 22.757], [9.532, 0.768, 22.571], [9.492, 2.518, 24.526], [6.679, 9.518, 24.577], [1.75, 4.271, 22.752], [2.868, 9.516, 23.041], [4.237, 9.519, 24.514], [8.955, 0.77, 20.361], [10.257, 4.198, 20.629], [0.287, 0.766, 24.152], [9.531, 4.271, 22.572], [5.529, 7.768, 24.15], [9.391, 0.492, 18.365], [0.288, 4.267, 24.153], [1.71, 7.957, 19.332], [0.285, 7.765, 24.156], [0.321, 10.066, 20.543], [1.434, 6.013, 24.576], [7.872, 5.848, 20.926], [1.434, 2.52, 24.569], [9.976, 10.184, 15.69], [3.027, 2.389, 20.926], [0.548, 2.977, 17.993], [2.87, 6.018, 23.044], [8.12, 9.518, 23.054], [4.237, 2.519, 24.514], [7.026, 4.372, 19.635], [6.678, 2.518, 24.573], [5.434, 3.079, 20.059], [4.825, 10.251, 15.776], [8.122, 2.518, 23.052], [3.765, 7.859, 20.292], [2.869, 2.52, 23.039], [0.591, 4.845, 17.013], [9.731, 2.277, 16.37], [9.532, 7.765, 22.571], [9.33, 7.68, 19.075], [7.41, 7.606, 20.038], [5.158, 1.136, 20.448], [4.279, 7.767, 22.561], [1.528, 4.426, 14.184], [5.364, 5.566, 19.655], [4.674, 4.664, 15.724], [2.342, 0.472, 14.675], [5.719, 3.404, 16.275], [2.109, 7.842, 17.516], [7.39, 6.366, 18.363], [0.673, 2.336, 14.401], [5.667, 8.45, 20.133], [6.95, 0.71, 19.897], [3.865, 0.602, 19.098], [5.252, 6.3, 17.434], [6.378, 9.743, 15.752], [6.369, 8.171, 16.274], [1.501, 4.029, 19.482], [6.392, 6.005, 11.213], [4.557, 1.612, 13.405], [1.051, 8.876, 14.53], [0.48, 7.448, 17.061], [3.162, 0.802, 16.913], [8.656, 8.092, 13.718], [8.264, 2.821, 20.864], [4.814, 2.238, 16.942], [9.105, 0.674, 16.722]]}, "structure_after_r2SCAN": {"cell_angstrom": [10.5, 10.5, 30.0], "elements": "O O O O Si Si O Si Si Si Si O O Si O O O O Si O O O Si O O O Si Si O Si Si Si Si O O O O Si O O O Si O Si O O O O Si O O O O O O Si Si O Si O O O O O Si O O O O Si O O Hf O O O O O O O O O O O O O O Hf O Hf O Hf O O Hf O O O O O Hf Hf O Hf O O O O O Hf O Hf Hf Hf O Hf O Hf O Hf O O O O O O Hf Hf Hf O Hf O O O Hf Hf Hf O O O O Hf Hf O O O O O V V O Dy O O O Dy V O O O O Dy O Dy O O O V", "tags": "111001101011111101001001001001000101011101111011100000110100111010100101112111121122211222112212121121212222222112221212121211122212112121121112111111111111111111111111", "positions_angstrom": [[1.547, 3.039, 10.348], [7.364, 0.604, 16.582], [1.539, 7.093, 13.626], [1.158, 9.436, 7.5], [10.282, 9.322, 8.306], [8.3, 2.863, 12.035], [3.596, 9.659, 12.789], [3.871, 9.848, 6.814], [6.57, 5.186, 12.55], [7.702, 5.45, 6.766], [3.804, 0.234, 9.642], [4.238, 7.479, 11.113], [1.222, 5.386, 11.504], [7.594, 9.235, 12.874], [6.162, 8.655, 12.371], [2.021, 1.647, 12.489], [6.388, 6.367, 6.567], [7.91, 4.332, 12.55], [8.786, 3.986, 9.159], [4.925, 8.612, 6.644], [10.202, 4.7, 9.468], [4.45, 1.598, 9.136], [5.206, 7.167, 7.327], [10.409, 1.048, 10.848], [5.641, 7.363, 8.892], [8.546, 9.056, 5.726], [8.523, 6.588, 14.083], [4.771, 2.083, 7.623], [7.656, 3.997, 6.031], [1.188, 4.593, 10.08], [1.164, 9.407, 5.888], [3.706, 4.853, 8.223], [9.131, 0.048, 6.129], [4.665, 5.082, 9.541], [3.899, 6.18, 7.287], [8.326, 3.145, 10.438], [9.299, 10.493, 7.759], [1.408, 1.59, 10.963], [7.119, 10.228, 14.068], [6.954, 6.164, 13.791], [9.624, 7.906, 7.846], [10.048, 10.01, 11.306], [2.914, 6.919, 16.115], [5.775, 2.581, 13.232], [4.859, 10.032, 10.616], [0.422, 7.996, 5.48], [2.388, 0.499, 10.322], [5.357, 4.105, 12.758], [5.203, 6.486, 10.187], [3.931, 3.467, 7.391], [6.352, 2.299, 7.49], [4.395, 0.877, 6.579], [0.125, 0.099, 5.423], [2.744, 9.601, 5.63], [6.42, 2.748, 14.732], [3.162, 0.681, 13.258], [9.46, 7.758, 6.21], [8.45, 9.898, 11.677], [7.792, 2.586, 6.837], [8.871, 6.288, 5.99], [9.57, 2.43, 12.902], [6.933, 1.969, 12.288], [8.729, 6.442, 15.664], [8.246, 1.367, 5.847], [4.69, 8.915, 11.762], [8.867, 2.793, 8.048], [0.422, 9.659, 12.593], [2.251, 5.004, 8.921], [7.91, 5.144, 8.371], [0.885, 5.75, 13.079], [3.472, 9.816, 8.402], [10.367, 9.215, 9.916], [9.507, 6.391, 17.438], [2.253, 9.487, 16.577], [1.415, 9.781, 24.362], [2.954, 9.834, 20.782], [3.906, 7.905, 18.11], [3.495, 4.914, 17.797], [3.097, 6.285, 20.715], [6.657, 6.282, 24.364], [1.468, 1.387, 18.086], [6.707, 4.269, 17.361], [1.729, 8.03, 22.545], [9.472, 9.786, 24.312], [9.469, 6.29, 24.319], [9.762, 5.866, 13.316], [0.11, 2.37, 19.952], [5.51, 1.033, 23.933], [4.26, 4.54, 22.352], [8.102, 6.286, 22.842], [1.979, 2.956, 16.209], [0.042, 8.294, 20.375], [4.259, 1.033, 22.347], [6.985, 4.535, 22.549], [2.468, 4.97, 15.975], [6.984, 1.034, 22.548], [0.261, 6.331, 20.662], [4.215, 6.293, 24.31], [8.389, 9.511, 20.71], [9.283, 4.603, 18.649], [5.514, 4.534, 23.936], [1.893, 1.027, 19.978], [6.984, 8.035, 22.551], [3.612, 4.566, 19.761], [1.733, 1.033, 22.545], [9.512, 1.034, 22.358], [9.471, 2.784, 24.313], [6.658, 9.785, 24.364], [1.73, 4.537, 22.539], [2.847, 9.782, 22.828], [4.216, 9.785, 24.302], [8.938, 1.025, 20.171], [10.274, 4.475, 20.439], [0.267, 1.032, 23.94], [9.511, 4.537, 22.36], [5.509, 8.034, 23.937], [9.403, 0.631, 18.214], [0.268, 4.533, 23.94], [1.709, 8.186, 19.124], [0.265, 8.031, 23.943], [0.334, 10.309, 20.393], [1.414, 6.279, 24.363], [7.861, 6.122, 20.718], [1.414, 2.786, 24.356], [9.95, 10.369, 15.557], [3.014, 2.642, 20.718], [0.558, 3.2, 17.828], [2.85, 6.284, 22.831], [8.1, 9.784, 22.841], [4.217, 2.785, 24.301], [7.038, 4.607, 19.442], [6.658, 2.784, 24.36], [5.433, 3.321, 19.861], [4.818, 10.47, 15.612], [8.102, 2.784, 22.839], [3.77, 8.108, 20.096], [2.849, 2.786, 22.826], [0.63, 5.069, 16.854], [9.722, 2.471, 16.25], [9.512, 8.031, 22.358], [9.351, 7.949, 18.851], [7.411, 7.863, 19.794], [5.16, 1.383, 20.247], [4.259, 8.033, 22.349], [1.454, 4.505, 14.044], [5.376, 5.788, 19.428], [4.686, 4.802, 15.548], [2.262, 0.579, 14.605], [5.722, 3.558, 16.138], [2.16, 8.024, 17.345], [7.414, 6.592, 18.161], [0.652, 2.413, 14.322], [5.666, 8.699, 19.917], [6.947, 0.97, 19.678], [3.859, 0.816, 18.919], [5.278, 6.48, 17.215], [6.368, 9.945, 15.64], [6.351, 8.375, 16.169], [1.505, 4.282, 19.312], [6.384, 6.027, 11.189], [4.465, 1.636, 13.28], [1.006, 8.948, 14.522], [0.511, 7.673, 16.78], [3.164, 1.03, 16.763], [8.572, 8.144, 13.593], [8.249, 3.084, 20.661], [4.813, 2.457, 16.904], [9.092, 0.862, 16.587]]}, "notes_on_the_results": {"known_limit": "Where our DFT code holds a lanthanide's 4f shell in the core, it uses pslibrary's PAW files with an added f projector. That projector was set by agreement with VASP, so a repeat in VASP isn't wholly independent. "}, "run_times": ["melt and quench of 2 cells with the learned potential PET-MAD, 64 runs (168 atoms): 2,543 to 5,725 s each on 4 vCPUs (AMD EPYC, Intel Xeon).", "r²SCAN relaxation in our DFT code, 128 runs (168 atoms): 115 to 1,198 s each on 16 vCPUs (AMD EPYC, Intel Xeon).", "HSE06 single point in our DFT code, 4 runs (168 atoms): 693 to 1,513 s each on 16 vCPUs (AMD EPYC, Intel Xeon)."]}